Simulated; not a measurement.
{"formula": "Cu2O", "space_group": "Pn-3m", "property": "Seebeck coefficient against doping and temperature", "of": {"carriers": "holes"}, "method": {"name": "Boltzmann equation at a constant relaxation time, on r²SCAN's bands with spin–orbit coupling", "program": "The DFT code and BoltzTraP2 26.3.1", "known_error": "In our tests on 18 doped crystals with gaps under 1 eV in r²SCAN, it missed 76 measured coefficients by 24 μV/K in the median, and nine in ten by under 100."}, "notes": ["BoltzTraP2 interpolated the bands from 50 k-points that symmetry leaves distinct, and misses further points near the edges by about 1 meV.", "Each mass is that of one parabolic band with as many holes and the same conductivity or Seebeck coefficient. Those are of the holes alone, and count the undoped crystal's own among them.", "While one sign of carrier conducts, the coefficient depends on how the relaxation time changes with energy, and not on its length. The second set of values has scattering in proportion to the density of states, which in doped crystals missed measurements by more, nearly always falling short, and sometimes had the wrong sign.", "Doping only moves the Fermi level in the static crystal's bands, which is crude at 10²¹ per cm³. Phonon drag and polarons are left out, and whether the crystal can be so doped or so heated isn't calculated.", "The remaining notes are on the crystal's structure and ground state.", "r²SCAN binds monovalent Cu in oxides too weakly against divalent Cu and the metal, by about 0.1 eV for each Cu atom in our test against measurement. So it makes Cu₂O unstable against CuO and Cu, though the real one is stable.", "r²SCAN puts Cu's and Ag's filled d levels too high, so such a compound's gap is typically 0.8 to 1.5 eV too narrow, and can close."], "caution": "Some of these results are doubtful; see the notes after them.", "values": {"net_doping_per_cm3": [1e+18, 1e+19, 1e+20, 1e+21], "seebeck_coefficient_microvolt_per_K": {"300 K": [504, 316, 180, 110], "600 K": [675, 514, 330, 178], "900 K": [-66, 463, 402, 223]}, "seebeck_coefficient_with_scattering_by_density_of_states_microvolt_per_K": {"300 K": [366, 176, 35, 52], "600 K": [471, 332, 155, 77], "900 K": [-357, 124, 242, 111]}, "conductivity_over_relaxation_time_1e18_per_ohm_m_s": {"300 K": [0.022, 0.21, 1.6, 12], "600 K": [0.015, 0.14, 1.3, 12], "900 K": [0.09, 0.14, 1.2, 12]}, "undoped_seebeck_coefficient_microvolt_per_K": {"600 K": -224, "900 K": -172}, "undoped_seebeck_coefficient_with_scattering_by_density_of_states_microvolt_per_K": {"600 K": -429, "900 K": -392}, "undoped_conductivity_over_relaxation_time_1e18_per_ohm_m_s": {"600 K": 0.0044, "900 K": 0.095}, "undoped_carriers_of_each_sign_per_cm3": {"600 K": 1e+17, "900 K": 2.3e+18}, "fermi_level_below_the_valence_band_top_eV": {"300 K": [-0.08, -0.02, 0.06, 0.17], "600 K": [-0.25, -0.14, -0.01, 0.14], "900 K": [-0.38, -0.28, -0.11, 0.1]}, "conductivity_mass_in_electron_masses": {"300 K": [1.3, 1.4, 1.8, 2.3], "600 K": [2.0, 2.0, 2.1, 2.3], "900 K": [2.3, 2.3, 2.3, 2.4]}, "seebeck_mass_in_electron_masses": {"300 K": [1.1, 1.2, 1.7, 4.0], "600 K": [2.7, 2.7, 3.0, 3.9], "900 K": [3.5, 3.5, 3.6, 3.9]}, "highest_power_factor_over_relaxation_time_1e10_W_per_m_K2_s": {"300 K": 15, "600 K": 39, "900 K": 58}, "doping_at_that_power_factor_per_cm3": {"300 K": 1e+21, "600 K": 1e+21, "900 K": 1e+21}, "seebeck_coefficient_at_that_power_factor_microvolt_per_K": {"300 K": 110, "600 K": 178, "900 K": 223}, "gap_of_these_bands_eV": 0.71}, "structure": {"origin_choice": 2, "cell": {"a": 4.246}, "sites": [["Cu", "4b", 0, 0, 0], ["O", "2a", 0.25, 0.25, 0.25]], "relaxed_in": "r²SCAN", "starting_structure": "a measured one from the Crystallography Open Database"}, "ground_state": {"method": "r²SCAN", "program": "dft", "energy_above_hull_meV_per_atom": 27, "magnetic_order": "none"}, "notes_on_the_results": {"notes": ["The undoped crystal's own electrons and holes change the coefficient by 10 μV/K or more up to 10¹⁸ per cm³ at 600 K and up to 10¹⁹ at 900 K, and the second set's often at heavier doping and lower temperature too. Those values, of which some even have their sign reversed, hang on the gap, and on giving electrons and holes the same relaxation time. r²SCAN usually makes a gap too narrow. HSE06 gives these bands a gap of 1.92 eV.", "The bands have a gap of 0.71 eV, against a gap of 0.79 eV without spin–orbit coupling.", "Within 0.3 eV of their top, the valence bands have maxima at Γ (one valley) and at Γ (one valley, shared by 2 bands, 0.13 eV lower).", "The undoped values hang on the gap, and the coefficient above all on the assumption that electrons and holes have the same relaxation time. At 300 K the gap is too wide for the sums to give them.", "The highest power factor is sought among the dopings of 10¹⁷ to 10²¹ per cm³ that give the coefficient the carriers' own sign, and leave the Fermi level within 0.5 eV of the gap. At 300, 600 and 900 K it is still rising at one of those limits."]}, "run_times": {"this_property": ["r²SCAN+SOC single point with band energies, 3 runs (6 atoms, 256 k-points): from 30 s (bands at 28 k-points) to 33 s (bands at 11 k-points) on 4 vCPUs, summing to 95 s.", "BoltzTraP2, band interpolation and Boltzmann transport (6 atoms, 7 bands, 50 irreducible k-points): 7 s on 4 vCPUs (Intel Xeon).", "BoltzTraP2, band interpolation and search for valleys (6 atoms, 7 bands, 50 irreducible k-points): 3 s on 4 vCPUs (AMD EPYC).", "Together these used 7.0 vCPU-minutes."]}}